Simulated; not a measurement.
{"formula": "Y2BiF11", "space_group": "Ibam", "property": "elastic stiffness", "method": {"name": "r²SCAN, from the stresses under small strains with the atoms relaxed, at 0 K", "program": "dft", "known_error": "In our tests of r²SCAN on semiconductors and insulators without moments, the bulk modulus was typically 6% from the measured one (167 crystals), and the shear modulus 4%, mostly too high (57)."}, "notes": ["The values leave out spin–orbit coupling.", "The remaining notes are on the crystal's structure and ground state.", "The gap of a halide in r²SCAN is typically 25 to 35% too narrow, by our tests."], "caution": "Some of these results are doubtful; see the notes after them.", "values": {"bulk_modulus_GPa": null, "shear_modulus_GPa": null, "young_modulus_GPa": null, "poisson_ratio": null, "elastically_stable": null, "elastic_constants_GPa": null, "density_g_per_cm3": 4.56}, "structure": {"cell": {"a": 7.938, "b": 10.213, "c": 10.694}, "sites": [["Y", "8j", 0.1362, 0.3182, 0], ["Bi", "4a", 0, 0, 0.25], ["F", "4d", 0.5, 0, 0], ["F", "8j", 0.1291, 0.7209, 0], ["F", "16k", 0.0919, 0.1637, 0.1504], ["F", "16k", 0.2049, 0.064, 0.3585]], "relaxed_in": "r²SCAN", "starting_structure": "a calculated one from the Alexandria database"}, "ground_state": {"method": "r²SCAN", "program": "dft", "energy_above_hull_meV_per_atom": 73, "magnetic_order": "none"}, "notes_on_the_results": {"notes": ["A strain of about 1% moves atoms by up to 0.47 Å, and that cell ends about 3 meV per atom below the relaxed crystal. So the crystal is unstable, or only a small barrier keeps it from a lower structure, and there are no reliable elastic constants. Atoms of the site F3, counting that element's sites in the structure's order, move furthest, one of them roughly along [011], under the strain ε₁ = −1%, ε₄ = −1.5% (x along a and y in the plane of a and b).", "A linear fit to the stresses all the same gives, in GPa, C₁₁ = 124, C₁₂ = 49.7, C₁₃ = 15.4, C₂₂ = 149, C₂₃ = 68.1, C₃₃ = 97.3, C₄₄ = −18.7, C₅₅ = 47.7, C₆₆ = 52.6 (atoms relaxed under strains of about 1%, x along a and y in the plane of a and b). By those the crystal would be mechanically unstable, but such a fit can't show that it is. These numbers may be far off, and don't count as results.", "That fit includes the lower structure's stress, so its numbers aren't this crystal's."]}, "run_times": {"this_property": ["r²SCAN relaxation in a fixed cell for the elastic constants, 6 runs (28 atoms, 45 k-points): from 31 s to 51 s (both of those: 5 steps) on 16 vCPUs (Intel Xeon), summing to 4.0 min."]}}